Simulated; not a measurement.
{"material": "amorphous Si₅₉B₃₀Ca₆Ba₅ oxynitride with 8% N", "family": "silicate glasses and oxynitrides", "design": {"base": "Si", "second": "B", "second_percent": 30, "third": "Ba", "third_percent": 5, "fourth": "Ca", "fourth_percent": 6, "nitrogen": 8}, "nominal_atomic_percent": {"B": 11.22, "Ba": 1.87, "Ca": 2.24, "N": 5.01, "O": 57.58, "Si": 22.07}, "method": "One cell of this glass, which learned potentials quenched from the melt and DFT then relaxed. One cell's values scatter about the glass's. Springs kept the hot anions from pairing. So fast a quench leaves more disorder than a real glass has, and the composition may really crystallise or unmix. VASP then calculated the cells in r²SCAN+rVV10 at one k-point, without spin. A cell counts as relaxed if no force is over 0.15 eV/Å. A learned potential proposes how the ions follow a strain or a field, and directions in which it slides are pinned. That can leave one cell's modulus a fifth too high. The moduli are Voigt's averages, an upper bound. Neighbours are counted within 1.32 times the cation's usual distance to its three nearest anions, and their means are over the cations. The mean bond length averages each kind of bond's median. The formation energy is from the elements' crystals and molecules, whose runs had their own cutoff and k-meshes, with no correction. The electrons' responses are plain r²SCAN's. The spectrum is of independent electrons on a finer mesh, with the empty bands raised by HSE06's shift. Tauc's line is fitted where α is 30,000 to 200,000 per cm, and no gap is given where it ends well below the cells' lowest transitions. The index is at 633 nm, from ε∞ in a finite field, with that spectrum's dispersion.", "check_against_measurements": {"summary": "Against measurements on dense films and bulk glasses of oxides and oxynitrides, this method's mean error, and its root-mean-square error in a change, were: density 1% low and 5% (45 cases); Young's modulus 18% low and 21% (29 cases); index 1% high and 3% (34 cases); dielectric constant κ 3% low and 37% (76 cases); Tauc gap 13% low and 23% (31 cases, and 1 with no value). Over amorphous materials of all sorts, they were 1% high and 2% for 50 bond lengths, and 1% high and 13% for 53 coordination numbers. No formation energy or thermal conductivity was compared.", "properties": {"density": {"bar": "met", "least_change_taken_as_resolved": "12%"}, "Young's modulus": {"bar": "missed, with an error in a change of 21% (23% among films), against a bar of 11% and 64% for predicting no change", "least_change_taken_as_resolved": "26%"}, "refractive index": {"bar": "missed, with an error in a change of 4.1% among films, against a bar of 3.5% and 19% for predicting no change", "least_change_taken_as_resolved": "7%"}, "dielectric constant κ": {"bar": "missed, with an error in a change of 37% (45% among films), against a bar of 15% and 90% for predicting no change", "least_change_taken_as_resolved": "57%"}, "Tauc gap": {"bar": "missed, with an error in a change of 23%, against a bar of 9% and 39% for predicting no change", "least_change_taken_as_resolved": "26%"}, "mean bond length": {"bar": "missed, with an error in a change of 2.7% among films, against a bar of 2% and 22% for predicting no change", "least_change_taken_as_resolved": "4%"}, "mean coordination number": {"bar": "missed, with an error in a change of 13% (15% among films), against a bar of 10% and 69% for predicting no change", "least_change_taken_as_resolved": "17%"}}}, "caution": "Some of these results are doubtful; see the notes after them.", "atoms_in_the_cell": {"B": 11, "Ba": 2, "Ca": 2, "N": 5, "O": 57, "Si": 22}, "density_g_per_cm3": 2.504, "youngs_modulus_gpa": 49.161, "mean_coordination": 3.946, "mean_bond_length_angstrom": 1.754, "formation_energy_ev_per_atom": -2.727, "static_dielectric_constant": 5.648, "refractive_index": 1.55, "tauc_gap_ev": 6.019, "bulk_modulus_gpa": 30.795, "shear_modulus_gpa": 19.92, "electronic_dielectric_constant": 2.367, "hse06_gap_between_levels_at_gamma_ev": 5.454, "failures": [], "structure_from_the_learned_potential": {"cubic_cell_side_angstrom": 11.168, "positions_angstrom": {"B": [[8.389, 8.754, 7.195], [0.514, 5.985, 8.994], [7.683, 9.686, 10.648], [4.987, 3.249, 3.391], [4.753, 7.178, 8.307], [5.528, 10.086, 0.708], [1.005, 0.646, 8.786], [0.072, 7.881, 2.05], [1.05, 3.714, 1.623], [3.492, 7.824, 3.652], [7.68, 2.414, 10.664]], "Ba": [[5.189, 0.066, 4.383], [4.744, 4.797, 10.887]], "Ca": [[5.818, 4.362, 6.902], [3.97, 1.744, 8.648]], "N": [[2.484, 7.758, 4.697], [4.552, 2.302, 2.591], [4.344, 6.686, 3.889], [5.46, 4.19, 4.239], [7.231, 6.164, 10.814]], "O": [[4.836, 8.578, 8.353], [0.298, 6.653, 5.436], [6.944, 6.597, 4.335], [10.966, 4.237, 4.324], [10.473, 6.397, 8.535], [6.136, 2.348, 7.847], [8.002, 7.383, 2.049], [1.37, 5.312, 8.163], [2.521, 0.916, 1.191], [9.563, 5.111, 6.295], [9.399, 9.556, 7.644], [9.034, 9.883, 10.691], [10.869, 0.26, 8.887], [1.847, 0.444, 9.87], [7.164, 3.597, 10.156], [8.976, 10.423, 2.001], [5.665, 6.354, 7.85], [0.062, 11.06, 0.618], [0.209, 8.391, 3.299], [3.517, 6.668, 8.809], [2.262, 5.017, 4.153], [2.94, 7.026, 0.634], [10.453, 0.455, 6.413], [3.379, 5.592, 6.409], [2.224, 9.575, 0.425], [8.589, 4.817, 1.687], [7.182, 9.077, 9.541], [5.827, 11.041, 8.416], [3.752, 1.262, 6.293], [10.281, 10.896, 4.01], [6.083, 5.647, 2.007], [7.551, 0.122, 4.114], [4.922, 11.13, 1.37], [0.885, 6.303, 10.278], [4.379, 2.163, 10.963], [10.651, 8.561, 1.052], [8.646, 7.443, 6.947], [10.94, 3.52, 1.225], [1.539, 0.293, 5.131], [7.24, 1.26, 10.113], [8.365, 0.802, 7.891], [3.753, 4.016, 8.428], [1.706, 2.822, 5.489], [0.358, 9.26, 5.7], [8.522, 8.861, 4.146], [9.531, 4.589, 10.445], [9.453, 6.356, 3.917], [0.606, 6.643, 1.781], [8.11, 5.21, 8.326], [1.603, 1.268, 7.705], [3.493, 8.727, 2.622], [1.895, 4.598, 0.925], [1.487, 3.065, 2.74], [7.103, 9.227, 6.994], [6.849, 10.137, 0.462], [4.809, 8.946, 0.383], [8.649, 2.436, 0.466]], "Si": [[0.064, 10.801, 5.275], [2.989, 5.347, 7.986], [1.64, 11.095, 0.271], [3.355, 8.578, 0.99], [0.821, 8.036, 4.766], [9.237, 6.078, 7.546], [1.536, 6.159, 0.559], [9.978, 10.031, 0.834], [5.738, 5.748, 3.612], [6.189, 9.439, 8.329], [9.722, 11.136, 7.751], [10.349, 5.569, 4.97], [7.529, 6.035, 1.258], [1.325, 3.716, 4.214], [9.455, 3.845, 0.723], [2.187, 1.405, 6.135], [8.017, 5.021, 9.937], [8.223, 7.362, 3.662], [3.083, 6.142, 4.936], [8.76, 10.429, 3.606], [6.912, 1.143, 8.507], [4.115, 1.429, 1.188]]}}, "structure_relaxed_by_dft": {"cubic_cell_side_angstrom": 11.12, "positions_angstrom": {"B": [[8.327, 8.732, 7.097], [0.463, 5.937, 8.943], [7.654, 9.61, 10.566], [4.991, 3.233, 3.402], [4.664, 7.174, 8.268], [5.506, 10.009, 0.711], [0.997, 0.66, 8.745], [0.073, 7.805, 2.071], [1.053, 3.645, 1.599], [3.482, 7.779, 3.658], [7.612, 2.392, 10.639]], "Ba": [[5.275, 0.147, 4.48], [4.714, 4.772, 10.89]], "Ca": [[5.77, 4.366, 6.87], [3.939, 1.751, 8.663]], "N": [[2.51, 7.709, 4.74], [4.543, 2.264, 2.63], [4.347, 6.642, 3.87], [5.467, 4.172, 4.255], [7.225, 6.167, 10.763]], "O": [[4.763, 8.577, 8.267], [0.303, 6.606, 5.462], [6.932, 6.599, 4.331], [10.913, 4.227, 4.273], [10.374, 6.36, 8.49], [6.094, 2.373, 7.814], [7.973, 7.396, 2.044], [1.312, 5.258, 8.104], [2.515, 0.901, 1.216], [9.476, 5.075, 6.244], [9.335, 9.541, 7.529], [9.007, 9.79, 10.628], [10.814, 0.265, 8.813], [1.83, 0.473, 9.84], [7.088, 3.581, 10.142], [8.914, 10.395, 1.983], [5.594, 6.333, 7.872], [0.052, 11.011, 0.619], [0.263, 8.311, 3.313], [3.409, 6.683, 8.726], [2.263, 4.995, 4.099], [2.896, 6.974, 0.622], [10.423, 0.485, 6.327], [3.374, 5.475, 6.381], [2.209, 9.527, 0.393], [8.611, 4.835, 1.68], [7.148, 9.039, 9.436], [5.791, 11.013, 8.339], [3.778, 1.352, 6.288], [10.344, 10.837, 3.923], [6.099, 5.611, 2.007], [7.64, 0.222, 4.168], [4.911, 11.05, 1.391], [0.842, 6.234, 10.228], [4.386, 2.132, 10.947], [10.602, 8.509, 1.088], [8.572, 7.413, 6.884], [10.901, 3.447, 1.185], [1.609, 0.296, 5.117], [7.205, 1.24, 10.054], [8.324, 0.835, 7.811], [3.702, 4.006, 8.476], [1.678, 2.836, 5.479], [0.387, 9.234, 5.703], [8.506, 8.872, 4.15], [9.471, 4.508, 10.367], [9.44, 6.374, 3.896], [0.565, 6.549, 1.776], [8.022, 5.171, 8.273], [1.615, 1.279, 7.675], [3.425, 8.668, 2.616], [1.897, 4.531, 0.898], [1.482, 3.009, 2.727], [7.033, 9.204, 6.892], [6.82, 10.059, 0.43], [4.784, 8.866, 0.396], [8.564, 2.413, 0.506]], "Si": [[0.126, 10.766, 5.228], [2.934, 5.307, 7.96], [1.629, 11.051, 0.28], [3.317, 8.522, 0.989], [0.847, 7.986, 4.796], [9.145, 6.044, 7.494], [1.503, 6.091, 0.551], [9.929, 9.972, 0.832], [5.744, 5.719, 3.608], [6.137, 9.409, 8.243], [9.679, 11.115, 7.661], [10.301, 5.546, 4.947], [7.53, 6.038, 1.25], [1.318, 3.7, 4.179], [9.415, 3.804, 0.721], [2.208, 1.44, 6.119], [7.96, 4.992, 9.889], [8.203, 7.374, 3.654], [3.098, 6.086, 4.921], [8.784, 10.432, 3.595], [6.877, 1.159, 8.448], [4.115, 1.401, 1.226]]}}, "notes_on_the_results": {"known_limit": "Over the 6 cells of amorphous Si₅₉B₃₀Ca₆Ba₅ oxynitride with 8% N, 5 of the 66 B atoms have only two neighbours. The learned potential's fast quench often leaves such atoms, so boron's coordination here, and the properties that depend on it, needn't be a real glass's."}, "run_times": ["melt and quench on the learned potential PET-MAD-S 1.6 (with VASP's single points, to correct its pressure), 6 runs (99 to 101 atoms): 5,141 to 7,441 s each on 4 vCPUs (AMD EPYC, Intel Xeon).", "r²SCAN+rVV10 relaxation in VASP, 6 runs (99 to 101 atoms): 259 to 1,648 s each on 16 vCPUs (AMD EPYC, Intel Xeon).", "r²SCAN response to a field in VASP, 4 runs (99 to 101 atoms): 1,731 to 2,262 s each on 16 vCPUs (AMD EPYC).", "r²SCAN+rVV10 force constants in VASP, 4 runs (99 to 101 atoms): 600 to 672 s each on 16 vCPUs (AMD EPYC).", "r²SCAN+rVV10 elastic constants in VASP, 5 runs (99 atoms): 709 to 1,390 s each on 16 vCPUs (AMD EPYC, Intel Xeon).", "HSE06 levels in VASP, 4 runs (99 to 101 atoms): 162 to 243 s each on 16 vCPUs (AMD EPYC, Intel Xeon).", "r²SCAN optical spectrum in VASP, 4 runs (99 to 101 atoms): 506 to 793 s each on 16 vCPUs (AMD EPYC, Intel Xeon).", "r²SCAN+rVV10 elastic constants in VASP, with no result: 905 s on 16 vCPUs (AMD EPYC).", "r²SCAN response to a field in VASP (again, by damped steps, as the Born charges had missed their sum rule) (99 atoms): 1,282 s on 16 vCPUs (Intel Xeon)."]}